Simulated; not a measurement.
{"material": "amorphous Sn₅₂Zn₄₀W₈ oxide", "family": "amorphous oxide semiconductors", "design": {"base": "Sn", "second": "Zn", "second_percent": 40, "third": "W", "third_percent": 8, "fourth": null, "fourth_percent": 0}, "nominal_atomic_percent": {"O": 62.69, "Sn": 19.4, "W": 2.99, "Zn": 14.93}, "method": "One cell of this glass, which learned potentials quenched from the melt and DFT then relaxed. One cell's values scatter about the glass's. Springs kept the hot anions from pairing. So fast a quench leaves more disorder than a real glass has, and the composition may really crystallise or unmix. VASP then calculated the cells in r²SCAN+rVV10 at one k-point, without spin. A cell counts as relaxed if no force is over 0.15 eV/Å. A learned potential proposes how the ions follow a strain or a field, and directions in which it slides are pinned. That can leave one cell's modulus a fifth too high. The moduli are Voigt's averages, an upper bound. Neighbours are counted within 1.32 times the cation's usual distance to its three nearest anions, and their means are over the cations. The mean bond length averages each kind of bond's median. The formation energy is from the elements' crystals and molecules, whose runs had their own cutoff and k-meshes, with no correction. The electrons' responses are plain r²SCAN's. The spectrum is of independent electrons on a finer mesh, with the empty bands raised by HSE06's shift. Tauc's line is fitted where α is 30,000 to 200,000 per cm, and no gap is given where it ends well below the cells' lowest transitions. The index is at 633 nm, from ε∞ in a finite field, with that spectrum's dispersion.", "check_against_measurements": {"summary": "Against measurements on dense films and bulk glasses of oxides and oxynitrides, this method's mean error, and its root-mean-square error in a change, were: density 1% low and 5% (45 cases); Young's modulus 18% low and 21% (29 cases); index 1% high and 3% (34 cases); dielectric constant κ 3% low and 37% (76 cases); Tauc gap 13% low and 23% (31 cases, and 1 with no value). Over amorphous materials of all sorts, they were 1% high and 2% for 50 bond lengths, and 1% high and 13% for 53 coordination numbers. No formation energy or thermal conductivity was compared.", "properties": {"density": {"bar": "met", "least_change_taken_as_resolved": "12%"}, "Young's modulus": {"bar": "missed, with an error in a change of 21% (23% among films), against a bar of 11% and 64% for predicting no change", "least_change_taken_as_resolved": "26%"}, "refractive index": {"bar": "missed, with an error in a change of 4.1% among films, against a bar of 3.5% and 19% for predicting no change", "least_change_taken_as_resolved": "7%"}, "dielectric constant κ": {"bar": "missed, with an error in a change of 37% (45% among films), against a bar of 15% and 90% for predicting no change", "least_change_taken_as_resolved": "57%"}, "mean bond length": {"bar": "missed, with an error in a change of 2.7% among films, against a bar of 2% and 22% for predicting no change", "least_change_taken_as_resolved": "4%"}, "mean coordination number": {"bar": "missed, with an error in a change of 13% (15% among films), against a bar of 10% and 69% for predicting no change", "least_change_taken_as_resolved": "17%"}}}, "atoms_in_the_cell": {"O": 62, "Sn": 19, "W": 3, "Zn": 15}, "density_g_per_cm3": 6.336, "youngs_modulus_gpa": 118.156, "mean_coordination": 5.189, "mean_bond_length_angstrom": 2.021, "formation_energy_ev_per_atom": -1.77, "bulk_modulus_gpa": 106.383, "shear_modulus_gpa": 44.93, "failures": [], "structure_from_the_learned_potential": {"cubic_cell_side_angstrom": 10.794, "positions_angstrom": {"O": [[5.05, 9.946, 6.378], [10.371, 4.264, 9.016], [2.462, 8.107, 5.478], [2.876, 0.539, 5.075], [0.118, 9.288, 10.469], [2.491, 8.868, 8.309], [9.162, 6.669, 7.443], [6.053, 4.168, 4.603], [8.128, 2.637, 7.545], [8.902, 10.76, 2.987], [10.77, 8.88, 7.675], [10.761, 2.063, 2.912], [0.193, 5.296, 3.339], [4.096, 5.41, 5.917], [7.027, 9.19, 4.538], [8.562, 0.206, 5.921], [1.954, 3.298, 4.154], [1.892, 0.47, 10.461], [0.209, 6.167, 0.506], [0.873, 5.999, 5.96], [3.29, 5.239, 3.322], [5.941, 3.911, 7.233], [8.125, 6.011, 3.536], [3.531, 2.812, 6.332], [7.202, 1.687, 1.766], [7.343, 0.892, 9.784], [8.14, 9.194, 9.983], [5.675, 4.925, 1.599], [6.571, 6.698, 5.967], [6.187, 1.266, 5.983], [1.961, 6.471, 8.887], [0.542, 10.378, 4.757], [7.884, 3.827, 9.826], [1.569, 8.137, 2.95], [4.564, 6.888, 7.992], [4.738, 9.492, 9.569], [2.782, 5.075, 0.669], [4.775, 2.194, 3.565], [1.966, 0.414, 2.614], [8.65, 4.578, 6.026], [8.107, 6.288, 0.523], [9.81, 7.841, 2.033], [4.768, 7.332, 3.184], [6.884, 5.824, 8.558], [4.862, 0.682, 0.528], [5.326, 3.771, 9.935], [2.876, 2.467, 1.383], [7.406, 9.058, 7.329], [0.554, 3.537, 0.677], [4.191, 9.983, 3.168], [9.801, 7.947, 4.976], [6.75, 9.223, 1.442], [10.32, 0.721, 8.678], [4.94, 1.349, 8.45], [8.705, 3.866, 1.858], [9.754, 1.358, 0.716], [5.06, 6.784, 10.681], [2.411, 0.722, 7.858], [0.345, 2.472, 6.157], [8.407, 2.417, 4.219], [2.794, 7.844, 0.624], [2.33, 3.506, 9.177]], "Sn": [[1.124, 1.484, 4.491], [6.515, 5.313, 10.583], [6.497, 2.487, 8.934], [3.647, 7.794, 9.578], [8.718, 4.801, 8.114], [4.111, 0.916, 6.64], [1.053, 10.249, 8.851], [6.296, 10.173, 10.585], [1.018, 1.571, 1.113], [3.979, 3.704, 4.561], [3.99, 0.991, 2.28], [8.542, 6.536, 5.427], [4.101, 6.258, 1.658], [0.804, 8.054, 1.046], [1.226, 4.93, 10.02], [9.494, 5.76, 2.002], [1.35, 7.491, 7.199], [2.379, 9.619, 4.066], [7.216, 2.988, 5.709]], "W": [[8.738, 1.674, 2.565], [6.877, 10.128, 6.039], [5.538, 5.74, 7.059]], "Zn": [[1.874, 2.642, 7.568], [9.659, 1.392, 7.042], [9.468, 3.284, 0.034], [5.794, 8.912, 3.024], [1.694, 4.295, 2.333], [6.964, 4.505, 2.926], [0.451, 4.291, 5.172], [8.305, 8.235, 0.892], [0.582, 7.044, 4.226], [9.529, 9.765, 4.508], [8.958, 8.396, 8.359], [3.684, 0.514, 9.704], [3.633, 3.394, 10.657], [3.595, 6.799, 4.603], [9.182, 0.086, 10.108]]}}, "structure_relaxed_by_dft": {"cubic_cell_side_angstrom": 10.78, "positions_angstrom": {"O": [[5.028, 9.928, 6.338], [10.383, 4.255, 8.969], [2.461, 8.115, 5.483], [2.866, 0.56, 5.039], [0.138, 9.301, 10.47], [2.491, 8.865, 8.301], [9.159, 6.665, 7.45], [6.039, 4.168, 4.619], [8.112, 2.622, 7.533], [8.881, 10.764, 2.983], [10.749, 8.878, 7.67], [10.747, 2.056, 2.907], [0.198, 5.276, 3.323], [4.076, 5.4, 5.911], [7.049, 9.132, 4.55], [8.539, 0.211, 5.907], [1.947, 3.289, 4.155], [1.888, 0.515, 10.418], [0.22, 6.16, 0.5], [0.864, 5.993, 5.954], [3.287, 5.236, 3.317], [5.93, 3.889, 7.231], [8.135, 5.979, 3.533], [3.521, 2.811, 6.33], [7.172, 1.67, 1.741], [7.32, 0.898, 9.769], [8.131, 9.178, 9.992], [5.678, 4.916, 1.596], [6.565, 6.686, 5.967], [6.169, 1.253, 5.977], [1.948, 6.471, 8.873], [0.534, 10.356, 4.747], [7.881, 3.829, 9.803], [1.586, 8.115, 2.944], [4.549, 6.874, 7.983], [4.73, 9.483, 9.568], [2.792, 5.069, 0.66], [4.774, 2.207, 3.559], [1.954, 0.366, 2.565], [8.653, 4.567, 6.018], [8.11, 6.281, 0.516], [9.811, 7.824, 2.048], [4.781, 7.313, 3.187], [6.872, 5.821, 8.542], [4.858, 0.683, 0.546], [5.325, 3.762, 9.928], [2.866, 2.474, 1.409], [7.373, 9.076, 7.372], [0.555, 3.528, 0.657], [4.196, 9.969, 3.183], [9.799, 7.933, 4.978], [6.738, 9.218, 1.46], [10.305, 0.736, 8.676], [4.921, 1.342, 8.436], [8.702, 3.837, 1.837], [9.734, 1.358, 0.708], [5.063, 6.778, 10.667], [2.374, 0.717, 7.801], [0.321, 2.476, 6.151], [8.384, 2.437, 4.191], [2.795, 7.839, 0.621], [2.359, 3.515, 9.156]], "Sn": [[1.101, 1.484, 4.499], [6.515, 5.307, 10.568], [6.48, 2.484, 8.905], [3.647, 7.787, 9.564], [8.716, 4.793, 8.097], [4.088, 0.91, 6.627], [1.052, 10.247, 8.832], [6.288, 10.162, 10.585], [1.017, 1.568, 1.113], [3.965, 3.707, 4.567], [3.981, 0.987, 2.291], [8.528, 6.529, 5.423], [4.104, 6.252, 1.657], [0.809, 8.046, 1.047], [1.238, 4.924, 10.0], [9.487, 5.733, 1.989], [1.342, 7.491, 7.186], [2.373, 9.61, 4.056], [7.207, 2.973, 5.698]], "W": [[8.719, 1.694, 2.532], [6.863, 10.107, 6.039], [5.524, 5.72, 7.054]], "Zn": [[1.865, 2.654, 7.56], [9.64, 1.383, 7.035], [9.467, 3.263, 10.767], [5.799, 8.901, 3.053], [1.713, 4.282, 2.33], [6.952, 4.488, 2.933], [0.429, 4.288, 5.159], [8.296, 8.231, 0.928], [0.585, 7.027, 4.209], [9.496, 9.742, 4.489], [8.936, 8.388, 8.365], [3.685, 0.521, 9.701], [3.642, 3.376, 10.658], [3.589, 6.798, 4.603], [9.158, 0.086, 10.089]]}}, "run_times": ["melt and quench on the learned potential PET-MAD-S 1.6 (with VASP's single points, to correct its pressure), 6 runs (99 to 102 atoms): 3,586 to 4,607 s each on 16 vCPUs (AMD EPYC).", "r²SCAN+rVV10 relaxation in VASP, 6 runs (99 to 102 atoms): 694 to 15,096 s each on 16 vCPUs (AMD EPYC, Intel Xeon).", "r²SCAN response to a field in VASP, 4 runs (99 to 102 atoms): 1,628 to 4,350 s each on 16 vCPUs (AMD EPYC, Intel Xeon).", "r²SCAN+rVV10 force constants in VASP, 4 runs (99 to 102 atoms): 1,490 to 3,067 s each on 16 vCPUs (AMD EPYC, Intel Xeon).", "r²SCAN+rVV10 elastic constants in VASP, 5 runs (99 to 102 atoms): 2,963 to 7,257 s each on 16 vCPUs (AMD EPYC, Intel Xeon).", "HSE06 levels in VASP, 4 runs (99 to 102 atoms): 263 to 539 s each on 16 vCPUs (AMD EPYC, Intel Xeon).", "r²SCAN optical spectrum in VASP, 4 runs (99 to 102 atoms): 1,521 to 2,762 s each on 16 vCPUs (AMD EPYC, Intel Xeon).", "r²SCAN+rVV10 elastic constants in VASP, with no result: 2,948 s on 16 vCPUs (AMD EPYC)."]}